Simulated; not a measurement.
{"formula": "YCr(BO3)2", "space_group": "R-3", "property": "lattice thermal conductivity", "of": {"temperature_K": 600}, "method": {"name": "the phonons' Boltzmann equation with three-phonon, four-phonon and isotope scattering but none by spins, and wave-like tunnelling between branches, on forces from r²SCAN+U", "program": "The DFT code, phono3py 4.13 and FourPhonon 1.3, with our own scripts for the force constants", "known_error": "In our test of r²SCAN near 300 K on 44 crystals that are bonded in three dimensions, it lay typically 13% above single crystals' measured values and 50% above polycrystals', and one in ten was off by a factor of 2. None of those was a metal or a magnet, or held hydrogen."}, "notes": ["The crystal is taken as perfectly ordered, and any mixing of its elements on one kind of site, as in a solid solution, would usually lower the conductivity, and greatly if their masses differ widely.", "The conductivity is a mean over directions, for the perfect lattice as it is at 0 K, whether or not that survives to this temperature.", "The force constants were fitted to the forces in 142 randomly displaced supercells, with Born charges found by perturbation theory with PBEsol+U, on the crystal as relaxed in that, with a U of 2.8 eV on Cr.", "The forces are those of the ferromagnetic state that was calculated, at 0 K. Heat that the spins carry is left out, and so is their scattering of phonons. That scattering would lower the lattice's part, above all where the spins are disordered. In our test at 300 K, MnF₂, MnO and MnTe, and NiO and Fe₂O₃ with a U, came out at 0.7 to 1.4 times their measured conductivities, but Cr₂O₃ at 3.4 times.", "The strongest bonds set the cubic forces' share, which says little of a loosely held atom.", "The carriers' medians are weighted by the heat that each mode carries, and that of the free path needn't be the product of the other two. These medians follow whichever modes still carry the heat, so more scattering can raise them.", "Branches are counted from the lowest at each wavevector.", "The phonons' mesh has 1,089 wavevectors, and a listed mode's share of the heat is that of all its equivalent wavevectors together. The modes nearest Γ also stand for the longer waves that the mesh misses, so their shares, and those of the lowest frequencies, depend on the mesh.", "Tunnelling between branches is in the conductivity, and is left out of the shares of the heat and of the medians.", "The heat capacity and the diffusivity too are the vibrations' alone.", "Wavevectors q are in the reciprocal axes of the conventional cell.", "The remaining notes are on the crystal's structure and ground state.", "In our tests on oxides, the gap in r²SCAN with a U missed measured ones by 0.5 eV on average, and was about as often too wide as too narrow.", "r²SCAN+U can choose the wrong magnetic order, or give one to a crystal that really has none."], "caution": "The crystal's structure or ground state is in some doubt; see the notes after the results.", "structure": {"cell": {"a": 4.768, "c": 15.529}, "sites": [["Y", "3a", 0, 0, 0], ["Cr", "3b", 0, 0, 0.5], ["B", "6c", 0, 0, 0.2396], ["O", "18f", 0.03, 0.3022, 0.2428]], "relaxed_in": "r²SCAN+U (U = 1 eV on Cr)", "starting_structure": "a calculated one from the Materials Project"}, "values": {"conductivity_W_per_m_K": 6.0, "conductivity_by_axis_W_per_m_K": {"a": 6.4, "b": 6.4, "c": 5.1}, "isotopically_pure_conductivity_W_per_m_K": 6.1, "conductivity_in_100_nm_grains_W_per_m_K": 4.5, "conductivity_by_axis_within_one_100_nm_grain_W_per_m_K": {"a": 4.9, "b": 4.9, "c": 3.5}, "frequency_below_which_heat_is_carried_in_100_nm_grains_cm-1": {"50%": 104, "90%": 310}, "percent_of_heat_by_the_lowest_three_branches_in_100_nm_grains": 66, "lattice_thermal_diffusivity_mm2_per_s": 1.7, "isochoric_heat_capacity_MJ_per_m3_K": 3.43, "heat_carriers": {"median_free_path_nm": 25, "median_speed_km_per_s": 4.3, "median_lifetime_ps": 5.1, "percent_of_heat_capacity_that_carries_half_the_heat": 0.62}, "frequency_below_which_heat_is_carried_cm-1": {"50%": 84, "90%": 267}, "percent_of_heat_by_frequency_cm-1": {"0 to 50": 21, "50 to 100": 40, "100 to 150": 15, "150 to 200": 8, "200 to 250": 5, "250 to 300": 3, "300 to 350": 2, "350 to 400": 0, "400 to 450": 2, "over 450": 3}, "percent_of_heat_by_branch": {"1": 21, "2": 27, "3": 27, "4": 5, "5": 4, "6": 4, "7 to 30": 13}, "modes_that_carry_the_most_heat": [{"branch": 3, "at": "q = (1/11, 0, 0)", "equivalent_wavevectors": 6, "frequency_cm-1": 66, "speed_km_per_s": 8.8, "lifetime_ps": 13, "percent_of_heat": 7.3}, {"branch": 3, "at": "q = (0, 0, 1/3)", "equivalent_wavevectors": 2, "frequency_cm-1": 50, "speed_km_per_s": 6.9, "lifetime_ps": 40, "percent_of_heat": 5.0}, {"branch": 2, "at": "q = (1/11, 0, 0)", "equivalent_wavevectors": 6, "frequency_cm-1": 38, "speed_km_per_s": 5.7, "lifetime_ps": 20, "percent_of_heat": 4.7}, {"branch": 2, "at": "q = (1/11, 0, 1/3)", "equivalent_wavevectors": 6, "frequency_cm-1": 41, "speed_km_per_s": 4.3, "lifetime_ps": 31, "percent_of_heat": 3.6}, {"branch": 3, "at": "q = (0, 1/11, 1/3)", "equivalent_wavevectors": 6, "frequency_cm-1": 77, "speed_km_per_s": 7.6, "lifetime_ps": 8.2, "percent_of_heat": 3.0}, {"branch": 3, "at": "q = (1/11, 0, 1/3)", "equivalent_wavevectors": 6, "frequency_cm-1": 87, "speed_km_per_s": 8.2, "lifetime_ps": 6.3, "percent_of_heat": 2.7}, {"branch": 1, "at": "q = (0, 1/11, 1/3)", "equivalent_wavevectors": 6, "frequency_cm-1": 43, "speed_km_per_s": 4.5, "lifetime_ps": 21, "percent_of_heat": 2.7}, {"branch": 2, "at": "q = (0, 1/11, 1/3)", "equivalent_wavevectors": 6, "frequency_cm-1": 53, "speed_km_per_s": 5.9, "lifetime_ps": 9.4, "percent_of_heat": 2.0}], "heat_capacity_weighted_anharmonic_linewidth_percent_of_frequency": 2.4, "cubic_forces_at_classical_thermal_displacements_percent_of_harmonic": 18, "four_phonon_percent_of_heat_carrying_phonons_scattering": 8, "tunnelling_percent_of_conductivity": 8}, "ground_state": {"method": "r²SCAN+U", "program": "dft", "energy_above_hull_meV_per_atom": 14, "magnetic_order": "ferromagnetic", "kind_of_order_is_decided_in_this_method": false}, "notes_on_the_results": {"notes": ["The conductivity would be 10% higher without four-phonon scattering, and unchanged in the relaxation-time approximation.", "Our own correction for the longest sound waves, which phono3py's mesh samples poorly, gives 14% of the conductivity.", "The grains' walls are taken to scatter every phonon. The conductivity in grains includes 0.48 W/(m K) of tunnelling, which was calculated again with the walls' scattering added to the modes' widths. The values by axis within one grain include tunnelling.", "Tunnelling isn't calculated again for the mean values without four-phonon scattering and with one isotope of each element, but is held at 0.48 W/(m K).", "By the fitted force constants, the lowest optical mode at Γ is 144 cm⁻¹, with 49% of its kinetic energy on Y and 42% on O; and the lowest mode of the waves that double the cell, at q = (0, 1/2, 1), is 81 cm⁻¹, moving the atoms mostly perpendicular to c, with 60% of its kinetic energy on Y, 22% on O and 15% on Cr. A mode can be low because its atoms are heavy, so these shares needn't show which atom is held most loosely.", "A separate calculation of its harmonic spectrum, by frozen waves, found no imaginary mode at its own wavevectors.", "The remaining notes are on the crystal's structure and ground state.", "The magnetic order is undecided, since the lowest states are too close to rank with confidence.", "The gap depends on the order: in r²SCAN+U and on the same k-points, another state, with opposed spins and no net moment, has a gap that is 0.28 eV wider."]}, "run_times": {"this_property": ["Drawing of randomly displaced supercells: 2 s on 4 vCPUs (AMD EPYC).", "r²SCAN+U single point, 122 runs (spin-polarised): from 7 s (30 atoms, 18 k-points) to 15 s (50 atoms, 12 k-points) on 16 vCPUs, summing to 23 min.", "r²SCAN+U single point, 24 runs (30 atoms, spin-polarised): from 15 s (9 k-points) to 32 s (12 k-points) on 4 vCPUs (AMD EPYC), summing to 8.7 min.", "PBEsol+U single point, 2 runs (10 atoms, spin-polarised): 4 s (100 k-points) and 8 s (432 k-points) on 4 vCPUs (AMD EPYC 9R45).", "PBEsol+U relaxation (10 atoms, 100 k-points, spin-polarised, 5 steps): 5 s on 4 vCPUs (Intel Xeon 6975P-C).", "PBEsol+U single point with band energies, 3 runs (10 atoms, 432 k-points, spin-polarised): from 7 s (bands at 19 k-points) to 80 s (bands at 139 k-points) on 4 vCPUs, summing to 1.9 min.", "PBEsol+U DFPT permittivity and Born charges with their ground state (10 atoms, 100 k-points, further k-points of its own for the field's response, spin-polarised): 7 s on 16 vCPUs (AMD EPYC).", "phono3py and FourPhonon, phonon Boltzmann transport with three-phonon scattering and randomly sampled four-phonon processes, after a fit of force constants to given forces (10 atoms, 1,089 three-phonon q-points): 4.7 min on 16 vCPUs (AMD EPYC).", "Together these used 8.1 vCPU-hours."]}}